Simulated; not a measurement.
{"formula": "TmOI", "space_group": "P4/nmm", "property": "point defect", "of": {"defect": "interstitial H"}, "method": {"name": "HSE06 supercell at one k-point, with the atoms held where r²SCAN+rVV10 left them after a search in PBEsol, and corrected for its size", "program": "VASP 6.6.1, with our DFT code for the band gap and the permittivities, and pydefect 0.10.1 for the correction", "known_error": "Hydrogen's levels were 0.09 eV from measured ones on average in eight semiconductors, though in wide gaps it came out deep where a shallow state is also seen."}, "notes": ["Charges from +1 to −1 were calculated, in a supercell of 48 atoms whose images lie 10.9 Å apart. There, at one mean-value k-point, away from Γ, VASP relaxed nine defect structures with PBEsol, and then, with r²SCAN+rVV10, the best at each charge that the defect held. A relaxation stops, often at its first step in the second functional, once it is predicted to gain under 4 meV more in the first or 8 meV in the second, and that gain is counted. One that runs out of steps may have up to 50 meV left. The size correction (after Kumagai and Oba) uses a static permittivity of 5.8 to 15.6 by axis.", "Only its likeliest places were calculated, so a lower one may have been missed. Only the nearest neighbours are listed, so longer bonds may be left out.", "The remaining notes are on the crystal's structure and ground state.", "Tm is calculated as trivalent, with its 4f electrons held in the core, so their moment and levels are left out. Its PAW file is pslibrary's, regenerated with an added f projector that was set by agreement with VASP.", "Tm's empty 4f level may really lie below the conduction band, and narrow the gap.", "The gap in r²SCAN+rVV10 is usually too narrow, unless a real 4f level lies inside it.", "With spin–orbit coupling a gap in r²SCAN+rVV10 is usually too narrow, so it needn't be nearer the real one than the gap without.", "The ground state's values with spin–orbit coupling are our DFT code's without it, plus the changes that VASP finds in r²SCAN, since our DFT code can't add it with our PAW files that hold 4f electrons in the core."], "caution": "Some of these results are doubtful; see the notes after them.", "structure": {"origin_choice": 2, "cell": {"a": 3.85, "c": 9.156}, "sites": [["Tm", "2c", 0.25, 0.25, 0.1155], ["O", "2a", 0.75, 0.25, 0], ["I", "2c", 0.25, 0.25, 0.6786]], "relaxed_in": "r²SCAN+rVV10", "starting_structure": "a measured one from the Crystallography Open Database"}, "values": {"host_band_gap_eV": 4.27, "stable_charges": [1, -1], "transition_levels": [{"charges": "+1/-1", "above_valence_band_eV": 2.2, "below_conduction_band_eV": 2.07}]}, "ground_state": {"method": "r²SCAN+rVV10", "program": "our DFT code", "energy_above_hull_meV_per_atom": 0, "magnetic_order_without_4f_moments": "none"}, "notes_on_the_results": {"notes": ["VASP then ran HSE06 on three of the defect's structures and on the perfect cell, with the atoms held. Those are the states that were stable in r²SCAN or might become so, and the hybrid hasn't tested any other charge. The valence-band top is the perfect cell's highest level, moved by r²SCAN's step from its k-point to the true top, and the gap of 4.3 eV is HSE06's by our DFT code. These values leave out spin–orbit coupling, which narrows the ground state's gap by 0.22 eV. The 4f electrons of Tm are held in the core, so any band edge, level or trapping that they would bring is left out.", "As the Fermi level rises through the gap, the defect's charge goes from +1 to −1. (+1/−1) lies 2.20 eV above the valence-band top and 2.07 eV below the conduction-band bottom. It takes more than one electron at once (negative U), and there the charge 0 lies 0.29 eV higher.", "Counting from the valence-band top, the study from r²SCAN+rVV10's energies, in the same gap, has (+1/−1) at 2.12 eV.", "At a charge of +1, it has 1 O at 1.03 Å. At a charge of −1, it has 1 Tm at 1.95 Å.", "HSE06 often makes so wide a gap too narrow, by a few tenths of an eV or, in the widest, by over 2 eV, so levels may lie further from one edge or both than is given, and one just inside the true gap may be missed.", "The remaining notes are on the crystal's structure and ground state.", "Learned potentials relaxed some other structures of this formula and put them higher, and DFT didn't calculate them, so one may still be lower.", "The ground state's band edges weren't searched for again with spin–orbit coupling, so its gap with that may be too wide."]}, "run_times": {"this_property": ["Our DFT code, r²SCAN single point, 2 runs (6 atoms): 8 s (294 k-points) and 10 s (72 k-points) on 4 vCPUs (Intel Xeon).", "Our DFT code, r²SCAN single point with band energies, 3 runs (6 atoms): from 6 s (72 k-points, bands at 13 k-points) to 8 s (72 k-points, bands at 65 k-points) on 4 vCPUs (Intel Xeon), summing to 20 s.", "Our DFT code, HSE06 single point with band energies (6 atoms, 36 k-points, bands at 1 k-point): 10 s on 16 vCPUs (AMD EPYC).", "Our DFT code, r²SCAN DFPT Γ-point phonons, permittivity and Born charges with their ground state (6 atoms, 72 k-points, 480-point k-mesh for the field's response in a reduced basis, 1,536-point k-mesh for the sum of the electric susceptibility): 11 min on 4 vCPUs (Intel Xeon).", "pydefect, finite-size charge corrections, 11 runs: 1 to 2 s each on 4 vCPUs, summing to 18 s.", "Its runs, timed or not, include those on the perfect crystal, and the semilocal search for the defect's structures."]}}